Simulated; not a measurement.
{"formula": "MgFe2O4", "space_group": "Imma", "property": "the optical frequencies, with the atoms that move in each", "method": {"name": "lattice dynamics at Γ, starting from the crystal as relaxed in revPBE+D3", "program": "our DFT code", "run_in": "revPBE+D3", "as_run": ["Our DFT code calculated the vibrations at Γ by perturbation theory in revPBE+D3, for the relaxed crystal, in its magnetic order."], "in_general": "The harmonic frequencies at the zone centre of the primitive cell are calculated in the ground state's own method and magnetic order, for a metal or an insulator. They leave out the longitudinal shift, anharmonicity and the rest of the zone, so they can't show that a crystal is stable. Against 15 or more crystals' measurements, r²SCAN's and HSE06's highest frequency was typically 2 or 3% off, more if soft. Our DFT code gives the force constants, or VASP the forces on displaced atoms, from which our own scripts take them. The scripts impose the crystal's symmetry and the acoustic sum rule, and find the modes.", "caveats": ["The ground state's runs didn't search the filling of the open d or f shell, so a state of lower energy, perhaps with a gap, may have been missed.", "The real crystal is a cubic spinel that is mostly inverse, with Mg and Fe mixed on the octahedral sites. This is an ordered model of the wholly inverse one, in Imma, whose a and b axes lie at 45° to the cube's."]}, "notes": ["Our DFT code calculated the vibrations at Γ by perturbation theory in revPBE+D3, for the relaxed crystal, in its magnetic order."], "caution": "Some of these results are doubtful; see the notes after them.", "values": {"lowest_optical_vibration_at_Γ_in_cm⁻¹": 105, "highest_vibration_at_Γ_without_the_longitudinal_shift_in_cm⁻¹": 629}, "structure": {"cell": {"a": 5.881, "b": 5.963, "c": 8.306}, "sites": [["Mg", "4a", 0, 0, 0], ["Fe", "4c", 0.25, 0.25, 0.25], ["Fe", "4e", 0, 0.25, 0.6216], ["O", "8h", 0, 0.0108, 0.2508], ["O", "8i", 0.2417, 0.25, 0.0136]], "relaxed_in": "revPBE+D3", "starting_structure": "a guess, made by putting its elements into the structure of NiFe2O4 from the Materials Project"}, "notes_on_the_results": {"notes": ["Optical vibrations at Γ in cm⁻¹, each with the element that has the largest share of its kinetic energy: 105 (91% Fe), 123 (77% Fe), 173 (89% Fe), 174 (54% Mg), 201 (79% Fe), 204 (78% Fe), 205 (78% Fe), 208 (70% Fe), 225 (43% Fe), 250 (52% Mg), 258 (64% Fe), 262 (78% O), 264 (100% O), 296 (100% O), 304 (100% O), 320 (100% O), 332 (100% O), 353 (46% O), 355 (52% Fe), 371 (69% O), 389 (57% Mg), 390 (66% O), 399 (47% O), 407 (50% Fe), 430 (54% Mg), 435 (88% O), 451 (86% O), 453 (87% O), 464 (73% Mg), 473 (90% O), 483 (86% O), 522 (84% O), 525 (84% O), 535 (86% O), 537 (92% O), 543 (92% O), 552 (91% O), 622 (100% O), 629 (98% O).", "Each element's frequency in cm⁻¹, if one of its atoms moved in every primitive cell, all in step, with the other atoms held, as a root mean square over sites and directions: Mg 351, Fe 264 and O 426. The root mean square of all the frequencies at Γ, with the three acoustic ones as zero, is 376 cm⁻¹."], "on_the_method": {"caveats": ["D3's coefficients change steeply with this crystal's size, which may have given it a false cell, energy, modulus or magnetic order."]}}, "run_times": {"this_calculation": ["Our DFT code, revPBE+D3 DFPT Γ-point phonons with their ground state (14 atoms, 576 k-points, spin-polarised): 69 min on 16 vCPUs (Intel Xeon)."]}}